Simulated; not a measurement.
{"formula": "Li2CdSn", "space_group": "Fm-3m", "property": "Mössbauer parameters", "of": {"nucleus": "119Sn"}, "method": {"name": "r²SCAN", "program": "dft", "known_error": "In our tests its isomer shifts missed 27 measured ones by 0.12 mm/s on average, and its splittings were typically a quarter off, and too large for tin(II)."}, "notes": ["The parameters are for atoms at rest. Velocities are for the γ ray of 23.87 keV.", "The isomer shift is against CaSnO₃ or SnO₂, from the density at the nucleus by a straight line that is fitted to the measured shifts of 27 sites. How well it ranks similar crystals hasn't been tested.", "The values leave out spin–orbit coupling.", "The remaining notes are on the crystal's structure and ground state.", "A real form can lie above another if it is made at high pressure or temperature. DFT can also misrank two forms, as r²SCAN puts rutile above anatase, and hcp Co above bcc."], "structure": {"cell": {"a": 6.677}, "sites": [["Li", "8c", 0.25, 0.25, 0.25], ["Cd", "4a", 0, 0, 0], ["Sn", "4b", 0.5, 0.5, 0.5]], "relaxed_in": "r²SCAN", "starting_structure": "a calculated one from the Materials Project"}, "values": {"sites": {"Sn": {"isomer_shift_mm_per_s": 2.15, "quadrupole_splitting_mm_per_s": 0}}}, "ground_state": {"method": "r²SCAN", "program": "dft", "energy_above_hull_meV_per_atom": 39, "magnetic_order": "none"}, "notes_on_the_results": {"notes": ["By Löwdin's projections, Sn's valence shell holds 1.63 s and 3.89 p electrons. These counts move charge from anions to cations, so they compare only between sites with like neighbours, and to about 0.03 electron. In a few test crystals an s electron was worth about +3.6 mm/s of shift, and a p electron −0.4.", "The remaining notes are on the crystal's structure and ground state.", "The crystal lies 39 meV per atom above another structure of this formula, one built by analogy with a form of Li₂ZnSn, in space group F-43m."]}, "run_times": {"this_property": ["r²SCAN single point with electric field gradients, 2 runs (4 atoms): 9 s (17×17×17 k-mesh) and 18 s (24×24×24 k-mesh) on 4 vCPUs (AMD EPYC).", "r²SCAN single point (4 atoms, 14×14×14 k-mesh): 8 s on 4 vCPUs (AMD EPYC).", "Together these used 2.3 vCPU-minutes."]}}